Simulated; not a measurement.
{"formula": "MnPdPtCu", "space_group": "F-43m", "property": "magnetocrystalline anisotropy and orbital moments", "method": {"name": "r²SCAN with spin–orbit coupling, in the projected form, by second variation, summed by tetrahedra", "program": "dft", "known_error": "On 20 ferromagnetic metals in our tests, given their measured structures and orders, it had the measured easy direction for 16 and the anisotropy constant within a factor of two for 10, but another order can reverse its sign. r²SCAN has no unique form for spins that can tilt. On 60 random magnets with small cells, in the DFT code but with smearing, older PAW data and coarser k-meshes, the spin–orbit part in its multicollinear form, which we trust less, differed from the projected form's by a median of 21%, and had the other sign for 6. In the projected form, second variation came within 10% of self-consistent runs for 56 of the 58 of those that had both."}, "notes": ["These values belong to the calculated collinear order, which may well not be the real one, and another order would have others.", "With so heavy an element, second variation can be a third off a self-consistent result.", "The anisotropy is for 0 K, and includes the dipolar energy. We haven't tested the orbital moments against measurements.", "The remaining notes are on the crystal's structure and ground state.", "r²SCAN can give a metal moments that are too large, or that the real one lacks, and can choose the wrong order."], "caution": "The crystal's structure or ground state is in some doubt; see the notes after the results.", "structure": {"cell": {"a": 6.082}, "sites": [["Mn", "4a", 0, 0, 0], ["Pd", "4c", 0.25, 0.25, 0.25], ["Pt", "4d", 0.75, 0.75, 0.75], ["Cu", "4b", 0.5, 0.5, 0.5]], "relaxed_in": "r²SCAN", "starting_structure": "a calculated one from the Alexandria database"}, "values": {"anisotropy_constant_MJ_per_m3": 1.85, "anisotropy_energy_meV_per_magnetic_atom": 0.65, "easy_axis": "[1 −1 1]", "direction_is_clear_of_the_k_point_error": true, "orbital_moments_μB": {"spins along [1 −1 1]": {"Mn": 0.025, "Pd": 0.003, "Pt": 0.014, "Cu": 0.0}, "spins along [110]": {"Mn": 0.027, "Pd": 0.009, "Pt": 0.018, "Cu": 0.004}}}, "ground_state": {"method": "r²SCAN", "program": "dft", "energy_above_hull_meV_per_atom": 33, "magnetic_order": "antiferromagnetic"}, "notes_on_the_results": {"notes": ["In the calculated order, spins are opposed in 1/4 of the Mn–Mn pairs at 4.30 Å and in half at 6.08 Å. The real crystal's pattern can be another.", "Spin–orbit coupling is added to the collinear state by second variation. In r²SCAN the spin moments within atomic spheres are Mn ±4.05; Pd ±0.18 and ±0.09; Pt ±0.18 and ±0.09; Cu ±0.03 and 0.00 μB.", "The easy axis is [1 −1 1]. Spins at right angles to it, along [110], cost 0.65 meV per magnetic atom more, so K = 1.85 MJ/m³, to within about 0.07 from the k-points and how they are summed. The order has less symmetry than the crystal, and this is for the domain whose spins are reversed by the shortest step along [1 −1 2] and kept by that along [121].", "In meV per magnetic atom, the energy along [110] less that along [1 −1 1] is made of +0.78 from spin–orbit coupling in second variation with smearing, −0.01 from removing the smearing and −0.11 from the dipolar fields between the atoms (without a sample's shape). Half the change in each element's spin–orbit energy is Mn −0.02, Pd +0.07, Pt +0.76, Cu +0.00. That splits what two elements cause together equally between them, and would add up to the first part if second order were exact.", "Orbital moments are means over a site's atoms, projected on orthogonalised (Löwdin) atomic orbitals, in second variation, and positive where parallel to the atom's spin.", "The dipolar part is summed over the spin density of the run without spin–orbit coupling. It leaves out each atom's field on itself, taking an atom to be all the points that lie nearest to it.", "In its projected form, r²SCAN sees the spin density only along the direction that is being tested, so a tilt of the spins away from that direction has no exchange field.", "The finest k-mesh has 1,568 points. The directions' energies are summed on it by tetrahedra, which have no smearing but converge more slowly with the k-mesh. The density, the spin and orbital moments and the elements' shares have a Gaussian smearing of 0.1 eV. The PAW data and the cutoff, of 627 eV, are the defaults of the DFT code.", "The remaining notes are on the crystal's structure and ground state.", "A non-collinear magnetic order, of which none was calculated, is likely to be lower.", "In its magnetic order, a distortion shifts atoms by up to 0.01 Å, which is averaged out in the structure that is given."]}, "run_times": {"this_property": ["r²SCAN single point (16 atoms, 196 k-points, spin-polarised): 42 s on 8 vCPUs (Intel Xeon).", "NumPy and SciPy, dipolar sum over the spin density: 8 s on 8 vCPUs (Intel Xeon).", "r²SCAN single point with force-theorem magnetic anisotropy, continued from the converged state, 2 runs (16 atoms, 196 k-points, spin-polarised): 3.1 min and 11 min (1,568-point k-mesh for the non-self-consistent bands) on 8 vCPUs (Intel Xeon).", "Together these used 2.0 vCPU-hours."]}}